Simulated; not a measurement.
{"formula": "Na3V(CO3)(PO4)", "space_group": "P2_1/m", "property": "electric field gradients and quadrupole couplings", "method": {"name": "r²SCAN+U (U = 1 eV on V)", "program": "dft", "known_error": "In our tests on 74 crystals, none a known magnet or with a U, 83 quadrupole couplings lay typically 10% from the measured ones, but small ones can be far off, and in four salts with nearly degenerate d orbitals Fe's Mössbauer splittings were mostly 1.6 to 3 times too large."}, "notes": ["The gradients are for atoms at rest. Vzz is the tensor's principal value of largest size. A coupling is the size of eQVzz/h, for the isotope's tabulated quadrupole moment Q (Stone, IAEA, INDC(NDS)-0833, 2021). A site's number counts its element's sites in the structure's order.", "The gradients are those of the magnetic state, whose order, uneven filling of the orbitals or slight distortion can give a site a gradient or an asymmetry that the structure's symmetry forbids. Where it makes a site's atoms differ, the largest is given. An NQR line leaves out the hyperfine field of that order, which would split it.", "The remaining notes are on the crystal's structure and ground state.", "In our tests on oxides, the gap in r²SCAN with a U missed measured ones by 0.5 eV on average, and was about as often too wide as too narrow.", "r²SCAN+U can choose the wrong magnetic order, or give one to a crystal that really has none."], "caution": "Some of these results are doubtful; see the notes after them.", "values": {"sites": {"Na1": {"Vzz_1e21_V_per_m2": 1.77, "asymmetry": 0.84, "Vzz_axis": "along b", "isotope": "23Na", "quadrupole_coupling_size_MHz": 4.44, "highest_NQR_line_MHz": 2.47}, "Na2": {"Vzz_1e21_V_per_m2": -0.82, "asymmetry": 0.58, "Vzz_axis": "towards a neighbouring O", "isotope": "23Na", "quadrupole_coupling_size_MHz": 2.06, "highest_NQR_line_MHz": 1.09}, "V": {"Vzz_1e21_V_per_m2": 1.95, "asymmetry": 0.22, "isotope": "51V", "quadrupole_coupling_size_MHz": 2.45, "highest_NQR_line_MHz": 0.522}, "C": {"Vzz_1e21_V_per_m2": 2.94, "asymmetry": 0.11}, "P": {"Vzz_1e21_V_per_m2": -0.183, "asymmetry": 0.0}, "O1": {"Vzz_1e21_V_per_m2": 8.85, "asymmetry": 0.15, "isotope": "17O", "quadrupole_coupling_size_MHz": 5.48, "highest_NQR_line_MHz": 1.64}, "O2": {"Vzz_1e21_V_per_m2": 11.6, "asymmetry": 0.67, "isotope": "17O", "quadrupole_coupling_size_MHz": 7.21, "highest_NQR_line_MHz": 2.01}, "O3": {"Vzz_1e21_V_per_m2": 8.5, "asymmetry": 0.26, "isotope": "17O", "quadrupole_coupling_size_MHz": 5.26, "highest_NQR_line_MHz": 1.56}, "O4": {"Vzz_1e21_V_per_m2": 11.7, "asymmetry": 0.98, "isotope": "17O", "quadrupole_coupling_size_MHz": 7.24, "highest_NQR_line_MHz": 1.92}, "O5": {"Vzz_1e21_V_per_m2": 11.5, "asymmetry": 0.71, "isotope": "17O", "quadrupole_coupling_size_MHz": 7.11, "highest_NQR_line_MHz": 1.97}, "O6": {"Vzz_1e21_V_per_m2": 8.49, "asymmetry": 0.12, "isotope": "17O", "quadrupole_coupling_size_MHz": 5.25, "highest_NQR_line_MHz": 1.57}}}, "structure": {"cell": {"a": 5.146, "b": 6.713, "c": 8.885, "beta": 91.04}, "sites": [["Na", "2e", 0.2288, 0.25, 0.0827], ["Na", "4f", 0.2529, 0.5069, 0.7297], ["V", "2e", 0.7778, 0.25, 0.655], ["C", "2e", 0.7187, 0.25, 0.9415], ["P", "2e", 0.2896, 0.25, 0.4116], ["O", "2e", 0.1548, 0.25, 0.5642], ["O", "2e", 0.5158, 0.25, 0.853], ["O", "2e", 0.5872, 0.25, 0.4393], ["O", "2e", 0.6976, 0.25, 0.0844], ["O", "2e", 0.9442, 0.25, 0.8795], ["O", "4f", 0.2126, 0.0666, 0.3154]], "relaxed_in": "r²SCAN+U (U = 1 eV on V)", "starting_structure": "a calculated one from the Materials Project"}, "ground_state": {"method": "r²SCAN+U", "program": "dft", "energy_above_hull_meV_per_atom": 32, "magnetic_order": "antiferromagnetic"}, "notes_on_the_results": {"notes": ["Where the asymmetry is near 1, Vzz's sign and axis say little.", "The remaining notes are on the crystal's structure and ground state.", "Learned potentials relaxed some other structures of this formula and put them higher, and DFT didn't calculate them, so one may still be lower."]}, "run_times": {"this_property": ["r²SCAN+U single point with electric field gradients (52 atoms, 72 k-points, spin-polarised): 91 s on 16 vCPUs (Intel Xeon)."]}}